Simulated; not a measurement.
{"molecule": "Fe(CO)4(N2)", "what": "How tetracarbonyl(dinitrogen)iron ionises, takes up an electron and breaks into ions, in the gas", "formula": "C4FeN2O4", "ligands": {"CO": "carbonyl", "N2": "dinitrogen"}, "about": "Each species is calculated as one molecule in vacuum, in its lowest form found. Molecules are chosen to fill series, and some have never been made.", "series": ["The ions of M(CO)4(N2), in the gas", "The ions of Fe(CO)4L (L neutral), in the gas", "Ions by the loss of CO from M(CO)4(N2), in the gas", "Ions by the loss of CO from Fe(CO)4L (L neutral), in the gas", "Ions by the loss of N2 from M(CO)4(N2), in the gas", "Ions by the loss of L from Fe(CO)4L (L neutral), in the gas"], "method": {"program": "PySCF 2.15.1, with density fitting. Our own code converges most of its orbitals, by direct minimisation, moves the atoms, and does some of its sums in a faster order.", "structures": "Relaxed in ωB97X-D3(BJ) and def2-TZVP (def2-SVP on C and H past 12 atoms), with core potentials beyond Kr, and with diffuse s and p functions for an anion. Differences of its forces gave the harmonic vibrations. Hirshfeld's charges and spins rest on spherical, spin-restricted Hartree–Fock atoms in their ground configurations, with fractional fillings.", "search": "A neutral's shapes, conformers and spins were searched with the learned potential OrbMol-v2, and then with DFT. Each ion was relaxed in its likely spins, first in def2-SVP, from the neutral's structure, from forms that the potential proposed and, with up to 8 atoms, from stretched and bent ones. It's the lowest form that any start reached, even if its bonds changed. Other isomers weren't searched for, and may lie lower.", "energies": "Differences of single points on those structures, with all electrons and scalar relativity (X2C), in x2c-TZVPPall with diffuse s, p and d functions (on H, x2c-TZVPall with a diffuse s). Each electronic state is the lowest found in ωB97X-D3(BJ), and the other methods start from it. Open shells are unrestricted, and so is a singlet where that was found to lower it. The main method is ωB97M-V, whose VV10 term is added after convergence, and B2GP-PLYP is a double hybrid. Each species has the spin that is lowest in ωB97M-V, unless all three other functionals put another lower. PBE0, and r²SCAN more so, tend to spread a hole or an extra electron too widely, which makes such ions too stable. An anion counts only if it holds its electron, in ωB97M-V and at its own structure, since the energy of one that doesn't depends on the basis.", "shared_terms": "Every method's value includes the same spin–orbit shift, from two-component X2C with Boettger's screening, in a split-valence basis, with 30% exact and 70% non-collinear Slater exchange, whose spin part is scaled where a transition metal's spin would otherwise change. In tests that scaling itself lowered a state by up to 0.14 eV (2% of an ionisation energy), and which states had it isn't recorded. The shift can also miss much of a degenerate level's lowering, which matters most in small radicals of heavy metals. Adiabatic values and thresholds are for 0 K, with the same unscaled zero-point energies. Vertical ones have none. An affinity is positive where the anion lies below the neutral.", "neutrals_whose_search_was_refined_in_PBE0-D3(BJ)_in_dft": ["Fe(CO)4(N2)", "Fe(CO)3(N2)", "CO", "Fe(CO)4", "N2"]}, "checks_against_measurements": ["On 24 measured vertical ionisation energies of transition metals' compounds (d⁰ and d¹⁰ halides and oxides, metallocenes and two carbonyls), ωB97M-V is off by a mean of 0.22 eV (2.3%), which passes the limit of 5% that was set beforehand, as do its trends. It had no case like this one, so this counts as unchecked.", "On 23 measured adiabatic ionisation energies of transition metals' compounds (small oxides, carbonyls, Cp compounds and three monofluorides), ωB97M-V is off by a mean of 0.22 eV (2.9%), which passes the limit of 5% that was set beforehand, as do its trends. It had no case like this one, so this counts as unchecked.", "On 36 measured adiabatic electron affinities of transition metals' compounds (mostly oxides and carbonyls, with only two halides), ωB97M-V is off by a mean of 0.20 eV (9.8%), which passes the limit of 12% that was set beforehand, as do its trends. It had no case like this one, so this counts as unchecked.", "On 14 measured vertical detachment energies (two thirds of them of metal halides' closed-shell anions), ωB97M-V is off by a mean of 0.13 eV (2.7%), but that is too few to judge. It gave no value for 1 more. Its mean signed error is -2.0%, and its largest is 0.22 eV. Its differences between related molecules are 17% off, and 5 of the 5 that are clearly not zero have the right sign. The other methods' mean errors are PBE0-D3(BJ) 11.1% on 14, r²SCAN-D4 15.0% on 14, B2GP-PLYP-D3(BJ) 5.4% on 14, CCSD(T) 1.2% on 14.", "On 16 measured thresholds of dissociative ionisation (of halomethanes, three hydrides and three carbonyls), ωB97M-V is off by a mean of 0.25 eV (2.1%), which passes the limit of 3% that was set beforehand, as do its trends. Its mean signed error is -2.1%, and its largest is 0.86 eV. Its differences between related molecules are 8% off, and 20 of the 21 that are clearly not zero have the right sign. The other methods' mean errors are PBE0-D3(BJ) 0.8% on 16, r²SCAN-D4 2.1% on 16, B2GP-PLYP-D3(BJ) 4.0% on 16, CCSD(T) 1.0% on 14.", "Vertical affinities and the other thresholds have no check of their own."], "check_of_the_search": "120 of these molecules, of up to 25 atoms, were drawn at random and calculated again from other starts, with twice the search. Of 63 main-group ones, 59 kept their ionisation energies and adiabatic affinity within 0.05 eV (about 0.5% of an ionisation energy), and in 1 a value changed by over 0.2 eV or only one search found the ion. Of 57 with a transition metal, 54 kept their ionisation energies and adiabatic affinity within 0.05 eV (about 0.5% of an ionisation energy), and in none a value changed by over 0.2 eV or only one search found the ion.", "check_in_a_second_code": "Psi4 1.11 repeated ωB97M-V's single points for 56 small molecules drawn at random, from its own first guess and with no search for the electronic state. Of 99 adiabatic ionisation energies and affinities, 88 agree within 0.02 eV (about 0.2% of an ionisation energy, or 1% of an affinity), and 9 differ by over 0.1 eV. In 8 of those Psi4's total energies are the higher, as they would be if it stopped in a higher state. The median difference is 0.3 meV. ", "doubts": ["Some of these results are doubtful; see the notes after them."], "ionisation": {"vertical_ionisation_energy": {"eV": {"ωB97M-V": 7.89, "PBE0-D3(BJ)": 8.15, "r²SCAN-D4": 8.46, "B2GP-PLYP-D3(BJ)": 9.48}, "agreement": "They agree on its sign, and span 1.59 eV (20% of ωB97M-V's).", "of_which_eV": {"spin–orbit": -0.01}}, "adiabatic_ionisation_energy": {"eV": {"ωB97M-V": 6.9, "PBE0-D3(BJ)": 7.3, "r²SCAN-D4": 7.87, "B2GP-PLYP-D3(BJ)": 8.92}, "agreement": "They agree on its sign, and span 2.02 eV (29% of ωB97M-V's).", "of_which_eV": {"zero-point": -0.04, "spin–orbit": 0.0}}, "the_ion's_relaxation_from_the_neutral's_structure_in_ωB97M-V_eV": -0.95, "the_orbital_that_is_emptied_in_ωB97M-V": {"percent_on": {"Fe 3d": 61, "C 2p": 17, "O 2p": 13}, "rms_radius_Å": 1.5, "without_that_electron_it_is_a": "doublet"}}, "attachment": {"vertical_electron_affinity": {"eV": {"ωB97M-V": 0.09, "PBE0-D3(BJ)": 0.45, "r²SCAN-D4": 0.61, "B2GP-PLYP-D3(BJ)": -2.02}, "agreement": "They disagree on its sign, and span 2.63 eV (2922% of ωB97M-V's).", "of_which_eV": {"spin–orbit": 0.0}}, "adiabatic_electron_affinity": {"the_ion_is": "loosely held pieces", "eV": {"ωB97M-V": 1.62, "PBE0-D3(BJ)": 1.78, "r²SCAN-D4": 1.94, "B2GP-PLYP-D3(BJ)": 0.22}, "agreement": "They agree on its sign, and span 1.72 eV (106% of ωB97M-V's).", "of_which_eV": {"zero-point": 0.1, "spin–orbit": 0.0}}, "anion's_vertical_detachment_energy": {"the_ion_is": "loosely held pieces", "eV": {"ωB97M-V": 2.65, "PBE0-D3(BJ)": 2.85, "r²SCAN-D4": 3.12, "B2GP-PLYP-D3(BJ)": 2.46}, "agreement": "They agree on its sign, and span 0.66 eV (25% of ωB97M-V's).", "of_which_eV": {"spin–orbit": 0.0}}, "the_ion's_relaxation_from_the_neutral's_structure_in_ωB97M-V_eV": -1.43, "the_extra_electron's_orbital_in_the_relaxed_anion_in_ωB97M-V": {"percent_on": {"Fe 3d": 51, "C 2p": 26, "O 2p": 17}, "rms_radius_Å": 1.6, "without_that_electron_it_is_a": "triplet"}, "notes": ["Fe(CO)4(N2)⁻ has 1 stretched or broken Fe–N bond (4.20 Å). Without the long bond, its pieces are C4FeO4 (Hirshfeld charge -1.00) and N2 (Hirshfeld charge +0.00).", "A spectrum is unlikely to show the adiabatic value, since that form is so unlike the neutral, and a barrier may lie between them."]}, "breaking": {"a_threshold_is": "The least energy that an electron has to bring, for two parts at rest in their lowest forms. An ion can appear later than that, since no barrier or rate of breaking is calculated, and attachment happens only at the molecule's resonances, which aren't calculated either. A negative threshold means that the step gives out energy. To break a bond into neutrals or an ion pair, an electron usually has to excite the molecule first, which can take several eV more than the energy given. Only the breaks that are listed were calculated, and another, such as one within a ligand or the loss of H2 or HX, may need less.", "breaks": [{"parts": [{"species": "Fe(CO)3(N2)", "name": "tricarbonyl(dinitrogen)iron", "spins": {"Fe(CO)3(N2)": "triplet", "Fe(CO)3(N2)⁺": "quartet", "Fe(CO)3(N2)⁻": "doublet"}, "in_ωB97M-V_eV": {"adiabatic ionisation energy": 6.54, "adiabatic electron affinity": 1.47}}, {"species": "CO", "name": "carbon monoxide", "spins": {"CO": "singlet", "CO⁺": "doublet"}, "in_ωB97M-V_eV": {"adiabatic ionisation energy": 14.21}, "notes": ["No form of CO⁻ was found that holds its electron and lies less than 1 eV above CO, in ωB97X-D3(BJ) and without zero-point energy."]}], "thresholds": [{"bond dissociation energy at 0 K": "Fe(CO)4(N2) → Fe(CO)3(N2) + CO", "eV": {"ωB97M-V": 1.05, "PBE0-D3(BJ)": 1.24, "r²SCAN-D4": 1.52, "B2GP-PLYP-D3(BJ)": 3.24}, "agreement": "They agree on its sign, and span 2.19 eV (209% of ωB97M-V's).", "of_which_eV": {"zero-point": -0.17, "spin–orbit": 0.0}}, {"dissociative ionisation": "e⁻ + Fe(CO)4(N2) → Fe(CO)3(N2)⁺ + CO + 2 e⁻", "eV": {"ωB97M-V": 7.59, "PBE0-D3(BJ)": 8.28, "r²SCAN-D4": 9.4, "B2GP-PLYP-D3(BJ)": 10.17}, "agreement": "They agree on its sign, and span 2.58 eV (34% of ωB97M-V's).", "of_which_eV": {"zero-point": -0.21, "spin–orbit": 0.0}, "dissociation_energy_of_Fe(CO)4(N2)⁺_into_these_in_ωB97M-V_eV": 0.69}, {"dissociative ionisation": "e⁻ + Fe(CO)4(N2) → Fe(CO)3(N2) + CO⁺ + 2 e⁻", "eV": {"ωB97M-V": 15.26, "PBE0-D3(BJ)": 15.22, "r²SCAN-D4": 15.35, "B2GP-PLYP-D3(BJ)": 17.27}, "agreement": "They agree on its sign, and span 2.05 eV (13% of ωB97M-V's).", "of_which_eV": {"zero-point": -0.16, "spin–orbit": 0.0}, "dissociation_energy_of_Fe(CO)4(N2)⁺_into_these_in_ωB97M-V_eV": 8.36}, {"dissociative attachment": "e⁻ + Fe(CO)4(N2) → Fe(CO)3(N2)⁻ + CO", "eV": {"ωB97M-V": -0.42, "PBE0-D3(BJ)": -0.59, "r²SCAN-D4": -0.78, "B2GP-PLYP-D3(BJ)": 1.61}, "agreement": "They disagree on its sign, and span 2.39 eV (569% of ωB97M-V's).", "of_which_eV": {"zero-point": -0.14, "spin–orbit": 0.0}, "dissociation_energy_of_Fe(CO)4(N2)⁻_into_these_in_ωB97M-V_eV": 1.2}, {"ion pair": "e⁻ + Fe(CO)4(N2) → Fe(CO)3(N2)⁻ + CO⁺ + e⁻", "eV": {"ωB97M-V": 13.79, "PBE0-D3(BJ)": 13.39, "r²SCAN-D4": 13.05, "B2GP-PLYP-D3(BJ)": 15.64}, "agreement": "They agree on its sign, and span 2.59 eV (19% of ωB97M-V's).", "of_which_eV": {"zero-point": -0.14, "spin–orbit": 0.0}}]}, {"parts": [{"species": "Fe(CO)4", "name": "tetracarbonyliron", "spins": {"Fe(CO)4": "triplet", "Fe(CO)4⁺": "doublet", "Fe(CO)4⁻": "doublet"}, "in_ωB97M-V_eV": {"adiabatic ionisation energy": 6.96, "adiabatic electron affinity": 1.92}}, {"species": "N2", "name": "nitrogen", "spins": {"N2": "singlet", "N2⁺": "doublet"}, "in_ωB97M-V_eV": {"adiabatic ionisation energy": 15.95}, "notes": ["No form of N2⁻ was found that holds its electron and lies less than 1 eV above N2, in ωB97X-D3(BJ) and without zero-point energy."]}], "thresholds": [{"bond dissociation energy at 0 K": "Fe(CO)4(N2) → Fe(CO)4 + N2", "eV": {"ωB97M-V": 0.36, "PBE0-D3(BJ)": 0.47, "r²SCAN-D4": 0.71, "B2GP-PLYP-D3(BJ)": 1.94}, "agreement": "They agree on its sign, and span 1.58 eV (439% of ωB97M-V's).", "of_which_eV": {"zero-point": -0.13, "spin–orbit": 0.0}}, {"dissociative ionisation": "e⁻ + Fe(CO)4(N2) → Fe(CO)4⁺ + N2 + 2 e⁻", "eV": {"ωB97M-V": 7.32, "PBE0-D3(BJ)": 7.77, "r²SCAN-D4": 8.46, "B2GP-PLYP-D3(BJ)": 9.5}, "agreement": "They agree on its sign, and span 2.18 eV (30% of ωB97M-V's).", "of_which_eV": {"zero-point": -0.1, "spin–orbit": 0.0}, "dissociation_energy_of_Fe(CO)4(N2)⁺_into_these_in_ωB97M-V_eV": 0.42}, {"dissociative ionisation": "e⁻ + Fe(CO)4(N2) → Fe(CO)4 + N2⁺ + 2 e⁻", "eV": {"ωB97M-V": 16.32, "PBE0-D3(BJ)": 16.2, "r²SCAN-D4": 16.27, "B2GP-PLYP-D3(BJ)": 17.51}, "agreement": "They agree on its sign, and span 1.31 eV (8% of ωB97M-V's).", "of_which_eV": {"zero-point": -0.14, "spin–orbit": 0.0}, "dissociation_energy_of_Fe(CO)4(N2)⁺_into_these_in_ωB97M-V_eV": 9.42}, {"dissociative attachment": "e⁻ + Fe(CO)4(N2) → Fe(CO)4⁻ + N2", "eV": {"ωB97M-V": -1.56, "PBE0-D3(BJ)": -1.71, "r²SCAN-D4": -1.87, "B2GP-PLYP-D3(BJ)": -0.13}, "agreement": "They agree on its sign, and span 1.74 eV (112% of ωB97M-V's).", "of_which_eV": {"zero-point": -0.12, "spin–orbit": 0.0}, "dissociation_energy_of_Fe(CO)4(N2)⁻_into_these_in_ωB97M-V_eV": 0.06}, {"ion pair": "e⁻ + Fe(CO)4(N2) → Fe(CO)4⁻ + N2⁺ + e⁻", "eV": {"ωB97M-V": 14.39, "PBE0-D3(BJ)": 14.02, "r²SCAN-D4": 13.69, "B2GP-PLYP-D3(BJ)": 15.43}, "agreement": "They agree on its sign, and span 1.74 eV (12% of ωB97M-V's).", "of_which_eV": {"zero-point": -0.13, "spin–orbit": 0.0}}]}], "notes": ["In ωB97M-V the lowest dissociative ionisation here is e⁻ + Fe(CO)4(N2) → Fe(CO)4⁺ + N2 + 2 e⁻, at 7.32 eV. It's the lowest in the other methods too.", "In ωB97M-V the lowest dissociative attachment here is e⁻ + Fe(CO)4(N2) → Fe(CO)4⁻ + N2, at -1.56 eV. It's the lowest in the other methods too."]}, "structures": [{"species": "Fe(CO)4(N2)", "spin": "singlet", "in_ωB97X-D3(BJ)": {"parts": [{"part": "Fe", "count": 1, "Hirshfeld_charge_e": -0.06}, {"part": "CO", "count": 3, "distances_Å": {"Fe–C": 1.817}, "Hirshfeld_charge_e": -0.03}, {"part": "CO", "count": 1, "distances_Å": {"Fe–C": 1.789}, "Hirshfeld_charge_e": 0.03}, {"part": "N2", "count": 1, "distances_Å": {"Fe–N": 1.928}, "Hirshfeld_charge_e": 0.11}], "angles_degrees": {"C–Fe–C": [89, 120], "C–Fe–N": [91, 180]}, "zero_point_energy_eV": 1.163, "atoms_Å": "Fe 0.000 0.000 0.000; C -0.489 1.253 1.222; O -0.769 2.039 1.998; C 0.649 0.517 -1.617; O 1.081 0.844 -2.619; C -0.100 -1.765 0.420; O -0.137 -2.870 0.694; C 1.663 0.039 0.656; O 2.721 0.062 1.073; N -1.792 -0.044 -0.709; N -2.809 -0.070 -1.112"}}, {"species": "Fe(CO)4(N2)⁺", "spin": "doublet", "⟨S²⟩_in_ωB97M-V": 0.76, "spins_relaxed": ["doublet", "quartet"], "starts_relaxed": {"by the learned potential": 38, "by DFT": 4}, "in_ωB97X-D3(BJ)": {"parts": [{"part": "Fe", "count": 1, "Hirshfeld_charge_e": 0.1, "Hirshfeld_spin": 0.99}, {"part": "CO", "count": 4, "distances_Å": {"Fe–C": 1.899}, "Hirshfeld_charge_e": 0.18, "Hirshfeld_spin": 0.0}, {"part": "N2", "count": 1, "distances_Å": {"Fe–N": 2.155}, "Hirshfeld_charge_e": 0.17, "Hirshfeld_spin": 0.02}], "angles_degrees": {"C–Fe–C": [90, 171], "C–Fe–N": [94]}, "zero_point_energy_eV": 1.119, "atoms_Å": "Fe 0.000 0.000 0.000; C -1.662 0.618 0.680; O -2.641 0.979 1.093; C 1.710 -0.714 -0.418; O 2.721 -1.141 -0.652; C 0.824 1.608 0.588; O 1.310 2.552 0.948; C -0.777 -1.704 -0.318; O -1.234 -2.713 -0.491; N -0.367 0.723 -1.997; N -0.555 1.090 -3.006"}}, {"species": "Fe(CO)4(N2)⁻", "spin": "doublet", "⟨S²⟩_in_ωB97M-V": 0.78, "starts_relaxed": {"by the learned potential": 18, "by DFT": 3}, "in_ωB97X-D3(BJ)": {"parts": [{"part": "Fe", "count": 1, "Hirshfeld_charge_e": -0.16, "Hirshfeld_spin": 0.82}, {"part": "CO", "count": 3, "distances_Å": {"Fe–C": 1.784}, "Hirshfeld_charge_e": -0.22, "Hirshfeld_spin": 0.07}, {"part": "CO", "count": 1, "distances_Å": {"Fe–C": 1.769}, "Hirshfeld_charge_e": -0.18, "Hirshfeld_spin": -0.01}, {"part": "N2", "count": 1, "distances_Å": {"Fe–N": 4.202}, "Hirshfeld_charge_e": 0.0, "Hirshfeld_spin": 0.0}], "angles_degrees": {"C–Fe–C": [98, 116, 119], "C–Fe–N": [59, 94, 167]}, "zero_point_energy_eV": 1.06, "atoms_Å": "Fe 0.000 0.000 0.000; C 0.552 0.733 1.530; O 0.966 1.194 2.509; C -0.455 1.062 -1.352; O -0.712 1.718 -2.273; C -0.802 -1.586 0.046; O -1.283 -2.641 0.028; C 1.570 -0.535 -0.614; O 2.596 -0.886 -1.016; N -2.146 -1.456 -3.306; N -1.110 -1.710 -3.534"}}], "notes_on_the_results": {"doubts": ["ωB97M-V lies 0.70 eV outside the other functionals' range for e⁻ + Fe(CO)4(N2) → Fe(CO)3(N2)⁺ + CO + 2 e⁻ (and over 0.3 eV for the adiabatic ionisation energy and 1 more threshold), so the main value is unsure. In smaller compounds of transition metals where it did so, CCSD(T) usually lay towards the others.", "The double hybrid lies 2.11 eV outside the other functionals' range for the vertical electron affinity (and over 0.6 eV for the vertical ionisation energy, the adiabatic ionisation energy, the adiabatic electron affinity and 10 thresholds). Either side may be wrong, as where one determinant describes a species badly.", "In the reference determinant of B2GP-PLYP-D3(BJ), Fe(CO)4(N2)⁻ is a mixture of spins (⟨S²⟩ is 1.72, against 0.75 for a pure doublet), which makes B2GP-PLYP-D3(BJ) less sure.", "In the reference determinant of B2GP-PLYP-D3(BJ), Fe(CO)3(N2) is a mixture of spins (⟨S²⟩ is 2.65, against 2.00 for a pure triplet), which makes B2GP-PLYP-D3(BJ) less sure.", "The methods disagree on the spin of Fe(CO)3(N2)⁺: the doublet is lower in r²SCAN-D4 and B2GP-PLYP-D3(BJ), by up to 0.26 eV. The relaxed Fe(CO)3(N2)⁺ is taken as the quartet in every method.", "In the reference determinant of B2GP-PLYP-D3(BJ), Fe(CO)3(N2)⁻ is a mixture of spins (⟨S²⟩ is 2.10, against 0.75 for a pure doublet), which makes B2GP-PLYP-D3(BJ) less sure.", "The methods disagree on the spin of Fe(CO)4: the singlet is lower in B2GP-PLYP-D3(BJ), by up to 1.11 eV. The relaxed Fe(CO)4 is taken as the triplet in every method.", "In the reference determinant of B2GP-PLYP-D3(BJ), Fe(CO)4 is a mixture of spins (⟨S²⟩ is 2.44, against 2.00 for a pure triplet), which makes B2GP-PLYP-D3(BJ) less sure.", "The methods disagree on the spin of Fe(CO)4⁺: the quartet is lower in ωB97M-V, by up to 0.05 eV. The relaxed Fe(CO)4⁺ is taken as the doublet in every method.", "In the reference determinant of B2GP-PLYP-D3(BJ), Fe(CO)4⁻ is a mixture of spins (⟨S²⟩ is 1.73, against 0.75 for a pure doublet), which makes B2GP-PLYP-D3(BJ) less sure.", "In the reference determinant of B2GP-PLYP-D3(BJ), Fe(CO)4(N2)⁻ at the neutral's structure is a mixture of spins (⟨S²⟩ is 2.19, against 0.75 for a pure doublet), which makes B2GP-PLYP-D3(BJ) less sure.", "In the reference determinant of B2GP-PLYP-D3(BJ), Fe(CO)4(N2) at the anion's structure is a mixture of spins (⟨S²⟩ is 2.29, against 2.00 for a pure triplet), which makes B2GP-PLYP-D3(BJ) less sure."]}, "run_times": ["ωB97X-D3(BJ) relaxations of a neutral species, with its vibrations, and its single points in four functionals and with spin–orbit coupling, and its ions at that structure, its Hartree–Fock orbitals and its dipole in small fields, in PySCF, 3 runs (9 to 11 atoms): 1,890 to 2,271 s each on 8 vCPUs (AMD EPYC).", "search over the ions' shapes, conformers and spins, with the learned potential OrbMol-v2, 3 runs (9 to 11 atoms): 39 to 61 s each on 4 vCPUs (AMD EPYC).", "ωB97X-D3(BJ) relaxations of a cation, with its vibrations, and its single points in four functionals and with spin–orbit coupling, in PySCF, 3 runs (9 to 11 atoms): 1,502 to 2,352 s each on 8 vCPUs (AMD EPYC).", "ωB97X-D3(BJ) relaxations of an anion, with its vibrations, and its single points in four functionals and with spin–orbit coupling, in PySCF, 3 runs (9 to 11 atoms): 2,258 to 5,600 s each on 8 vCPUs (AMD EPYC, Intel Xeon).", "ωB97X-D3(BJ) relaxations of a neutral species, with its vibrations, and its single points in four functionals and with spin–orbit coupling, and its ions at that structure, its Hartree–Fock orbitals and its dipole in small fields, in PySCF, 2 runs (2 atoms): 21 to 27 s each on 4 vCPUs (AMD EPYC).", "ωB97X-D3(BJ) relaxations of a cation, with its vibrations, and its single points in four functionals and with spin–orbit coupling, in PySCF, 2 runs (2 atoms): 26 to 27 s each on 4 vCPUs (AMD EPYC).", "ωB97X-D3(BJ) relaxations of an anion, in PySCF, 2 runs (2 atoms): 14 s each on 4 vCPUs (AMD EPYC)."]}